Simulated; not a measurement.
{"formula": "Tm3Fe4Ge4", "space_group": "Immm", "property": "surface energy and work function", "of": {"face": "(1 0 1)", "termination": "half a plane of Tm, with Tm at 0.50 Å and Ge at 0.88 Å beneath it as cut"}, "method": {"name": "r²SCAN on a slab", "program": "our DFT code", "known_error": "In our r²SCAN tests on four faces of Fe and Ni, work functions were 0.25 to 1.0 eV too low, and Fe's mean surface energy matched measurement; other magnets' are untested."}, "notes": ["The slab was started in the crystal's magnetic order, and no other was tried at the face.", "The surface stress is rough: in our test on one face of a metal, it went from 0.8 to 1.9 N/m with the mesh and the thickness.", "The moments are sizes, for each element's outermost atoms, however deep those lie. Each is within a sphere whose radius is about 0.4 of its atom's shortest bond, so a change in that bond at the face changes the value by that alone.", "The cut leaves half of one plane on each side, and a face that ends in a whole plane can have very different values.", "The cut breaks 18.9 Tm–Ge (2.88 to 3.00 Å), 16.8 Tm–Fe (3.06 to 3.33 Å), 8.4 Fe–Ge (2.49 Å) and 2.1 Tm–Tm (3.42 Å) bonds per nm², for the two new faces together.", "The slab is bare and stoichiometric. A learned potential (PET-OMat) chose its cut and starting positions, from which r²SCAN relaxed it. A reconstruction may have been missed, and no other thickness was tried.", "The remaining notes are on the crystal's structure and ground state.", "Tm is calculated as trivalent, with its 4f electrons held in the core, so their moment and levels are left out. Its PAW file is pslibrary's, regenerated with an added f projector that was set by agreement with VASP.", "r²SCAN puts the magnetic metals Cr, Fe and Co too low in energy beside many of their compounds, so one that has been made can seem unstable, most of all where that element is among its competing phases.", "r²SCAN can give a metal moments that are too large, or that the real one lacks, and can choose the wrong order."], "values": {"surface_energy_J_per_m2": 1.76, "work_function_eV": 3.16, "tensile_surface_stress_averaged_over_directions_N_per_m": 1.6, "outer_atoms_move_out_from_slab_middle_A": {"Tm": -0.43}, "moment_within_spheres_of_topmost_atoms_μB": {"Fe": 2.85}, "their_moment_within_spheres_in_the_crystal_μB": {"Fe": 2.62}}, "structure": {"cell": {"a": 4.139, "b": 6.775, "c": 13.409}, "sites": [["Tm", "2a", 0, 0, 0], ["Tm", "4j", 0.5, 0, 0.3725], ["Fe", "8l", 0, 0.3218, 0.3273], ["Ge", "4h", 0, 0.1952, 0.5], ["Ge", "4i", 0, 0, 0.2227]], "relaxed_in": "r²SCAN", "starting_structure": "a calculated one from the Materials Project", "slab": {"atoms": 66, "thickness_A": 11.9, "surface_cell": {"a": 7.79, "b": 12.35, "gamma": 98.9}}}, "ground_state": {"method": "r²SCAN", "program": "our DFT code", "energy_above_hull_meV_per_atom": 26, "magnetic_order_without_4f_moments": "antiferromagnetic"}, "notes_on_the_results": {"notes": ["Another cut of this face gives 1.79 J/m², as the mean of its two sides."]}, "run_times": {"this_property": ["The learned potential PET-OMat, first guess at the structure, which DFT may not use (22 atoms): 7 s on 4 vCPUs (Intel Xeon).", "The learned potential PET-OMat, screening and relaxations of candidate slabs, 3 runs (at most 96 atoms): from 88 s (1 face) to 5.4 min (10 faces) on 16 vCPUs, summing to 8.8 min.", "Our DFT code, r²SCAN relaxation in a fixed cell, 4 runs (spin-polarised, cell with vacuum): from 4.7 min (44 atoms, 25 k-points, 6 steps) to 23 min (66 atoms, 15 k-points, 17 steps) on 16 vCPUs, summing to 56 min.", "Our DFT code, r²SCAN single point, 7 runs (spin-polarised): from 3.0 min (22 atoms, 595 k-points) to 25 min (66 atoms, 35 k-points, cell with vacuum) on 16 vCPUs (Intel Xeon), summing to 78 min.", "Together these used 38 vCPU-hours.", "These runs were for 4 cuts of its faces together."]}}